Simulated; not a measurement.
{"formula": "Sr2Sc2Ge2O", "space_group": "I4/mmm", "property": "band gap", "method": {"name": "HSE06, without phonons or spin–orbit coupling", "program": "dft", "known_error": "In our tests HSE06 closed several narrow gaps, of up to 0.3 eV, and an optical one of 0.75 eV. A zero can also be false where the real crystal has a lower symmetry."}, "notes": ["The calculation keeps the crystal's symmetry, so it could miss a gap that needs orbitals or charges to order, or atoms to pair."], "caution": "The crystal's structure or ground state is in some doubt; see the notes after the results.", "values": {"band_gap_eV": 0.0}, "structure": {"cell": {"a": 4.396, "c": 16.364}, "sites": [["Sr", "4e", 0, 0, 0.1702], ["Sc", "4c", 0, 0.5, 0], ["Ge", "4e", 0, 0, 0.3827], ["O", "2a", 0, 0, 0]], "relaxed_in": "r²SCAN", "starting_structure": "a calculated one from the Alexandria database"}, "ground_state": {"method": "r²SCAN", "program": "dft", "energy_above_hull_meV_per_atom": 0, "band_gap_eV": 0.0, "magnetic_order": "none"}, "notes_on_the_results": {"notes": ["The valence and conduction bands overlap, by at least 0.10 eV.", "The remaining notes are on the crystal's structure and ground state.", "The ground state's bands, in r²SCAN, touch or overlap only slightly, and that functional can close a real gap."]}, "run_times": {"this_property": ["HSE06 single point with band energies (7 atoms, 147 k-points, bands at 7 k-points): 1.7 min on 16 vCPUs (AMD EPYC)."]}}